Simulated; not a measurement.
{"formula": "Rb2MgGeCl6", "space_group": "Fm-3m", "property": "band gap", "method": {"name": "HSE06, without phonons or spin–orbit coupling, but for the values that name the coupling", "program": "dft", "known_error": "In our tests on 31 oxides and halides of Zn, Cd, Ga, In, Ge, Sn or Sb, HSE06's gap was nearly always narrower than the measured one, by 0.55 eV on average."}, "values": {"band_gap_eV": 4.0, "gap_type": "indirect", "valence_top_at": "W", "conduction_bottom_at": "L", "least_direct_gap_eV": 4.39, "least_direct_gap_at": "L", "band_gap_with_spin_orbit_eV": 4.0}, "structure": {"cell": {"a": 10.194}, "sites": [["Rb", "8c", 0.25, 0.25, 0.25], ["Mg", "4a", 0, 0, 0], ["Ge", "4b", 0.5, 0.5, 0.5], ["Cl", "24e", 0.2434, 0, 0]], "relaxed_in": "r²SCAN+rVV10", "starting_structure": "a calculated one from the Alexandria database"}, "ground_state": {"method": "r²SCAN+rVV10", "program": "dft", "energy_above_hull_meV_per_atom": 41, "band_gap_eV": 3.46, "magnetic_order": "none"}, "notes_on_the_results": {"notes": ["Spin–orbit coupling doesn't change the gap in r²SCAN on this structure, and so is taken not to change HSE06's."]}, "run_times": {"this_property": ["HSE06 single point with band energies (10 atoms, 3×3×3 k-mesh, bands at 3 k-points): 6 s on 16 vCPUs (AMD EPYC).", "r²SCAN single point, 2 runs (10 atoms): 4 s (4×4×4 k-mesh) and 4 s (5×5×5 k-mesh) on 4 vCPUs (Intel Xeon).", "r²SCAN single point with band energies, 2 runs (10 atoms, 4×4×4 k-mesh): 5 s (bands at 13 k-points) and 17 s (bands at 22 k-points) on 4 vCPUs (Intel Xeon).", "r²SCAN+SOC single point with band energies (10 atoms, 4×4×4 k-mesh, with a search for the band edges over many further k-points): 8 s on 16 vCPUs (Intel Xeon).", "Together these used 5.7 vCPU-minutes.", "Of these, the runs added for a study of the band edges with spin–orbit coupling (methods run: r²SCAN, r²SCAN+SOC) used 4.1 vCPU-minutes.", "A calculation may also rest on runs that weren't added for it."]}}